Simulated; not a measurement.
{"formula": "KEuSiS4", "space_group": "P2_1", "property": "magnetic ordering temperature, exchange couplings and magnons", "method": {"name": "r²SCAN+U (U = 5.4 eV on Eu) linear response, with a classical Monte Carlo", "program": "The DFT code and UppASD 6.0.2", "known_error": "Our tests had too few crystals with such spins to give its error."}, "notes": ["These values belong to the calculated collinear order, which may well not be the real one, and another order would have others.", "The spins are turned slightly, with all the electrons free to relax, and the energy is mapped on E = −Σ J e·e over pairs of unit vectors, so a positive J favours parallel spins.", "The response is on a k-mesh of 72 points, with 152 empty bands and a smearing of 0.05 eV.", "The Curie–Weiss temperature is much rougher than an ordering temperature, and can have the wrong sign where couplings compete.", "With the same couplings, quantum spins S would have mean-field and Curie–Weiss temperatures (S + 1)/S times as large as these classical ones.", "The model leaves out the spins' dipolar energy, which matters where they order at a few kelvin.", "With a U the couplings and magnons may still be too strong. Classical spins order too low, which can hide that in the temperature.", "The remaining notes are on the crystal's structure and ground state.", "r²SCAN puts Eu's filled 4f levels too high, which narrows the gap of a compound of divalent Eu or closes it, and its volume can be 5% too small. It also binds trivalent Eu too weakly, by about 0.6 eV for each Eu atom beyond its usual error, in our test against measurement.", "Beside the open 4f shell of trivalent Ce, Eu or Yb, the gap in r²SCAN usually opens at the 4f levels, and was 4 to 8 times too narrow in our tests on five oxides.", "r²SCAN can choose the wrong magnetic order, or give one to a crystal that really has none."], "caution": "Some of these results are doubtful; see the notes after them.", "structure": {"cell": {"a": 6.569, "b": 6.721, "c": 8.583, "beta": 107.27}, "sites": [["K", "2a", 0.2308, 0, 0.4341], ["Eu", "2a", 0.2665, 0.0304, 0.9449], ["Si", "2a", 0.2822, 0.482, 0.1807], ["S", "2a", 0.0856, 0.4328, 0.9378], ["S", "2a", 0.0894, 0.4787, 0.3373], ["S", "2a", 0.4833, 0.7539, 0.772], ["S", "2a", 0.4654, 0.7469, 0.2064]], "relaxed_in": "r²SCAN", "starting_structure": "a measured one from the Crystallography Open Database"}, "values": {"curie_temperature_K": null}, "ground_state": {"method": "r²SCAN", "program": "dft", "energy_above_hull_meV_per_atom": 0, "magnetic_order": "ferromagnetic", "kind_of_order_is_decided_in_this_method": false}, "notes_on_the_results": {"notes": ["None of the figures below is given as a value, since its Eu has the moment of the trivalent ion, whose real orbital moment cancels its spin, so that the real crystal may lack the model's spins on Eu.", "In this calculation it is an insulator. That is judged on a k-mesh, between whose points so narrow a gap may close. Its spins are Eu 5.99 μB, with what they induce around them.", "The chief couplings in meV, each with the first atom's number of such neighbours: Eu–Eu +0.86 (2 at 4.46 Å), −0.31 (2 at 5.14 Å), +0.42 (2 at 6.57 Å), −0.68 (2 at 6.72 Å), −0.05 (2 at 11.20 Å).", "All of one atom's couplings add up to: Eu +0.57 meV. The model fades them out between 7 and 14 Å, and each sum is of the faded ones, though the chief couplings are given whole.", "Cooled in UppASD, the model ends in a spiral or canted state, 0.89 meV per spin below this order. That gain is 75.7% of the cooled state's energy. In that state the Eu–Eu pairs at 4.46 Å that are parallel in this order have a mean cosine of +0.22, and the Eu–Eu pairs at 6.72 Å that are parallel in this order have a mean cosine of −0.90.", "In a classical Monte Carlo (UppASD) the cooled state orders at 3.9 K, against 9.1 K in mean field. That state isn't the collinear order that was calculated. Couplings from small turns may not hold so far from the calculated order, so they suggest only that turning some spins would lower it. In one direction its order has next to no stiffness, since its layers or chains are hardly coupled or since couplings cancel, and a lone layer or chain of such spins never quite orders. So the Monte Carlo's figure is only an estimate: the temperature at which the order spreads across the finite sample that was simulated, or across one of its layers. Whether and where the real crystal orders would depend on its anisotropy and on quantum fluctuations, which are left out. The Curie–Weiss temperature is +2.2 K.", "In our tests this response put near neighbours' couplings up to about 4 meV too far in favour of the order that it started from. With couplings as weak as these, that can decide whether the order is stable, and raise its temperature and its magnons' energies and speeds.", "The remaining notes are on the crystal's structure and ground state.", "Its Eu has a moment of about 6 μB, which marks it as trivalent, or nearly so. The real trivalent ion has no moment in its ground state, since its orbital moment, which is left out here, cancels its spin. r²SCAN also puts its one empty majority-spin 4f level at or just above the Fermi level, which closes any real gap or makes it far too narrow.", "The magnetic order is undecided, since the lowest states are too close to rank with confidence."]}, "run_times": {"this_property": ["r²SCAN+U single point (14 atoms, 48 k-points, spin-polarised, light settings): 36 s on 4 vCPUs (AMD EPYC).", "r²SCAN+U single point with exchange couplings (14 atoms, 72 k-points, spin-polarised): 4.3 min on 16 vCPUs (AMD EPYC).", "UppASD, classical Heisenberg Monte Carlo temperature scan with the model's ground state (2 spins and 64 couplings per cell, supercells of some thousands of spins): 25 s on 16 vCPUs (Intel Xeon).", "Together these used 78 vCPU-minutes."]}}